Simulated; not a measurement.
{"film": "amorphous In–Ga–Zn oxide (In:Ga:Zn = 1:3:6)", "defect": "an oxygen vacancy", "method": "Plane-wave PAW DFT in our DFT code, at the one k-point (¼, ¼, ¼) and at the film's own fixed lattice. r²SCAN found the structures, with the middle of a smooth cutoff at 330 eV in the searches and then at 540 eV. HSE06, DD-PBE0 and HISS are single points at those structures, at 510 eV. DD-PBE0 has 1/ε∞ = 0.288 of exact exchange, by the film's calculated ε∞, and HISS is a double range-separated hybrid. An even number of electrons was relaxed without spin, and then tested for a lower magnetic state in r²SCAN, but in the hybrids only at saddles with a narrow gap. \"HSE06, relaxed\" is no single point, but has each structure converged again in HSE06. At each charge DFT relaxed starting structures about the site, and for a full shell that stayed there a learned potential proposed more. The lowest form at the site was taken, which needn't be the lowest in the cell. Where hops were searched, it then settled, step by step, into any lower minimum that it reaches with its electrons kept, either over less than 0.2 eV or, if that minimum is no hop away, by a way no higher than its lowest hop. Values are for the settled form unless they say otherwise. A vacancy lies at that O site of the perfect film which is left over when all O are matched to those by the least movement, so it can move while trapped electrons stay on some of the same metals. An ionised one often settles at another site, and its main level then includes that move. Annealing, which wasn't done, would let an ionised one find lower sites and the glass close up further about it, and so raise its levels. A formation energy has the Fermi level at the conduction edge, counts O from ½O₂ and H from ½H₂ at rest, and has Kumagai and Oba's correction for a charge's images. A level (q/q′) is the Fermi level at which those charges tie. Levels are counted from the same method's conduction edge in the perfect cell, with its atoms at rest, so a negative one is in the gap and a positive one in the band. A hop moves an O or H by over 1.5 Å to another site, or changes what an H is bonded to. It keeps any trapped electrons at every minimum and saddle on its way, and in r²SCAN has a barrier back of at least 0.15 eV. Its barrier is r²SCAN's highest saddle over the start, with no zero-point energy or correction for images. Where it has several, those within 0.1 eV of that one were tested too, and some lower ones, as where its prefactor is large. Its rate adds the waiting time over any of them that lengthens the wait by a quarter or more in some method. An untested one may still be the slowest. A rate is along that one way, and counts no time in any minimum but the start. A hop's end may fall further. A single hop may be undone, so these aren't the activation energies of diffusion. Rates are from harmonic transition-state theory with quantum modes and no thermal expansion, times Skodje and Truhlar's tunnelling factor for a parabolic barrier. A prefactor is one saddle's rate divided by exp(−barrier/kT), so it includes the zero-point energy, which the barrier leaves out. Every method's rate has r²SCAN's prefactor, in which any other mode within 15 cm⁻¹ of zero counts as 15. A site that has no such form, as one that traps nothing, has no value. A hop is a site's lowest of its sort in r²SCAN, even where the defect would sooner ionise. A site has no value where none of that sort was converged, and may have none where its search suggests a lower one, so those that have one needn't be typical. Nor has it one in a method in which the hop is shallow, with a filled level at its start or a counted saddle over the conduction edge or within 0.3 eV of it. Two sites of a cell that give the same values, as where they lead to one form, count once. Each quantity is over the sites that have it in all the methods shown, and a method that lacks over a fifth of its sites isn't shown. Sites are grouped by the metals about the vacant site, the hydroxyl's O or the hydride, and for a level about the O that was taken out.", "film's_making": "The film is modelled by 8 cubic, periodic and stoichiometric cells of 154 atoms, with no surface and no hydrogen of their own. A learned potential cooled each from a melt, at 10 K/ps from 1,900 to 700 K, at no pressure. r²SCAN relaxed the cells to zero pressure, though a cube keeps a shear stress of about 1 GPa, and aged them: it put a vacancy (neutral, and +2) or a proton at each O, or a hydride beside each metal atom, relaxed, undid that and relaxed again, and kept any form that was over 0.04 eV lower with no O–O or metal–metal bond. A wider search can still find lower ones. A sputtered or ALD film isn't made so, and its structure may differ.", "known_errors": {"levels": "At 34 sites r²SCAN's search was repeated with twice the effort and another seed. Of their 60 forms, 49 kept their energy within 0.05 eV. Seven came out lower, by up to 0.4 eV (about 30% of r²SCAN's gap), and four higher, by up to 0.75. Forms in five compositions were relaxed again in cells eight times as large, in r²SCAN at the lower cutoff and with no new search. Some bare vacancies then gave their electrons to the band, and fell by 0.4 to 1.5 eV (30% of r²SCAN's gap or more), so the small cell can hold forms that a film wouldn't. They were all three neutral ones whose filled level lay within 0.3 eV of the conduction edge, three of 13 from there to 0.7, and seven of nine at +1 within 0.6, but none of 13 deeper forms. With electrons kept at the defect, 39 levels moved by 0.05 eV (root mean square; 4% of that gap), and 81 formation energies by 0.06, but 20 others, in which more than five atoms move over 0.5 Å, by 0.18 (15%). At the same structures, 16 r²SCAN levels differed in VASP by 0.04 eV, and 40 formation energies by 0.07 (root mean squares; 3 and 5% of the gap). From each method's conduction edge, 29 levels lay on average 0.57 eV higher in r²SCAN than in the RPA with G₀W₀'s edge, and 0.40 higher in HSE06 (19 and 14% of G₀W₀'s gap). DD-PBE0's and HISS's differed from the RPA's by 2 and 5% of it (root mean squares), though their gaps are 17% wider. Where the ionised vacancy barely stays at its site, how far it settles depends on the search. ", "hops": "At 34 sites r²SCAN's search was repeated with twice the effort and another seed. Of their 50 lowest barriers, 37 stayed within 0.05 eV. The rest moved by a median of 24%, and three several-fold, mostly as the defect began in another form. At the full cutoff and with opposite finite differences, 12 hops' r²SCAN prefactors moved by 0.08 of a decade (root mean square; 20%), but the harmonic approximation itself wasn't tested. Converged again in cells eight times as large, in r²SCAN at the lower cutoff, 61 barriers moved by 0.10 eV (root mean square; 12% of their mean), and most where the defect rearranges the film widely. Nine more had saddles whose filled level lay over r²SCAN's conduction edge or within 0.3 eV of it, and at least four of those ionised. Even with their electrons kept at the defect, the nine fell by 25% on average (17% in HSE06 at those structures), and two by over 75%. At the same structures, 31 r²SCAN barriers differed in VASP by 0.05 eV (root mean square; 6%). Against the RPA at the same structures, 36 barriers of defects with H were on average 12% lower in r²SCAN, and 7 to 8% in HSE06 and DD-PBE0, while HISS's scattered by 12%. For 24 of bare vacancies, the root mean square difference was 5% in HSE06 and DD-PBE0, 10% in r²SCAN and 14% in HISS. "}, "lab_check": {"levels": "We found no measured thermodynamic level or formation energy of this defect in an amorphous film, so those and their trends with composition are unchecked. In crystalline ZnO, each method makes the vacancy deep, with no stable +1 charge, as is observed. Its filled level's depth there was 32% (1.0 eV) less than its absorption peak's energy in HSE06, which misses our bar of 0.8 eV, and 9 to 11% less in DD-PBE0 and HISS. With no bar set, 53 neutral vacancies' filled levels in amorphous InGaZnO₄ were compared with the mean optical depths of states in two sorts of transistor, which were put down to vacancies only by comparison with DFT. On average HSE06's were 17 and 31% too shallow, DD-PBE0's 36 and 13% too deep, and HISS's within 15%. HSE06's gap of amorphous InGaZnO₄ is 21% under measured ones, and DD-PBE0's and HISS's are 8 to 9% over.", "hops": "We found no measured barrier or rate that is known to be this defect's, so these values are unchecked. Models of films' anneals and transistors' drift that were built on like calculations have missed their tests against measurements."}, "density_g/cm³": 5.44, "sites": "32 in 8 cells, each chosen at random, apart from its cell's others", "of_which_are_in_a_lower_form_of_their_cell,_to_which_the_defect_led,_and_needn't_be_typical": 1, "mean_gap_eV": {"r²SCAN": 1.44, "HSE06": 2.63, "DD-PBE0": 3.7, "HISS": 3.53, "HSE06, relaxed": 2.67}, "sites_that_trap_no_further_electrons_in_r²SCAN,_which_alone_searched_them": 0, "other_sites_by_their_stable_charge_at_the_conduction_edge,_before_any_hop": {"r²SCAN": {"+2": 24, "0": 8}, "HSE06": {"0": 17, "+2": 15}, "DD-PBE0": {"0": 30, "+2": 2}, "HISS": {"0": 25, "+2": 7}, "HSE06, relaxed": {"0": 18, "+2": 12}}, "sites_whose_lowest_way_out_found_in_r²SCAN_is_to_ionise,_by_charge": {"0": 28}, "the level (+2/0) from the conduction edge, in eV": {"sites": 30, "mean": {"r²SCAN": 0.18, "HSE06": -0.05, "DD-PBE0": -0.48, "HISS": -0.33, "HSE06, relaxed": -0.08}, "standard_deviation": {"r²SCAN": 0.31, "HSE06": 0.33, "DD-PBE0": 0.34, "HISS": 0.38, "HSE06, relaxed": 0.33}, "least": {"r²SCAN": -0.4, "HSE06": -0.7, "DD-PBE0": -1.16, "HISS": -1.14, "HSE06, relaxed": -0.71}, "most": {"r²SCAN": 0.69, "HSE06": 0.51, "DD-PBE0": 0.1, "HISS": 0.32, "HSE06, relaxed": 0.48}, "HSE06's_mean_by_the_metals": {"Ga2Zn": "-0.26 at 4 sites", "GaZn3": "0.04 at 11 sites", "InGaZn2": "0.24 at 3 sites", "Zn4": "-0.48 at 3 sites"}, "note": "At 3 of those 30 sites it rests on a form that is shallow in r²SCAN, with a filled level over the conduction edge or within 0.3 eV of it, and half or more of such forms ionised in a larger cell."}, "the level (+2/0) from the conduction edge once each charge has made the most downhill of its lowest few hops, if any, in eV": {"sites": 29, "mean": {"r²SCAN": 0.21, "HSE06": -0.01, "DD-PBE0": -0.43, "HISS": -0.27, "HSE06, relaxed": -0.04}, "standard_deviation": {"r²SCAN": 0.29, "HSE06": 0.31, "DD-PBE0": 0.32, "HISS": 0.36, "HSE06, relaxed": 0.31}, "least": {"r²SCAN": -0.3, "HSE06": -0.56, "DD-PBE0": -1.0, "HISS": -0.89, "HSE06, relaxed": -0.58}, "most": {"r²SCAN": 0.74, "HSE06": 0.58, "DD-PBE0": 0.19, "HISS": 0.48, "HSE06, relaxed": 0.55}, "HSE06's_mean_by_the_metals": {"Ga2Zn": "-0.17 at 4 sites", "GaZn3": "0.08 at 11 sites", "InGaZn2": "0.33 at 3 sites", "Zn4": "-0.23 at 3 sites"}, "note": "At 3 of those 29 sites it rests on a form that is shallow in r²SCAN, with a filled level over the conduction edge or within 0.3 eV of it, and half or more of such forms ionised in a larger cell."}, "the level (+2/0) from the conduction edge with both charges at the chosen site, before any settling elsewhere, in eV": {"sites": 30, "mean": {"r²SCAN": 0.01, "HSE06": -0.24, "DD-PBE0": -0.67, "HISS": -0.54, "HSE06, relaxed": -0.26}, "standard_deviation": {"r²SCAN": 0.28, "HSE06": 0.31, "DD-PBE0": 0.32, "HISS": 0.35, "HSE06, relaxed": 0.3}, "least": {"r²SCAN": -0.52, "HSE06": -0.81, "DD-PBE0": -1.26, "HISS": -1.17, "HSE06, relaxed": -0.81}, "most": {"r²SCAN": 0.57, "HSE06": 0.37, "DD-PBE0": -0.01, "HISS": 0.25, "HSE06, relaxed": 0.33}, "HSE06's_mean_by_the_metals": {"Ga2Zn": "-0.33 at 4 sites", "GaZn3": "-0.14 at 12 sites", "Zn4": "-0.48 at 3 sites"}, "note": "At 3 of those 30 sites it rests on a form that is shallow in r²SCAN, with a filled level over the conduction edge or within 0.3 eV of it, and half or more of such forms ionised in a larger cell."}, "the formation energy at charge +2, in eV": {"sites": 30, "mean": {"r²SCAN": 3.46, "HSE06": 3.78, "DD-PBE0": 4.73, "HISS": 4.77, "HSE06, relaxed": 3.83}, "standard_deviation": {"r²SCAN": 0.6, "HSE06": 0.67, "DD-PBE0": 0.69, "HISS": 0.78, "HSE06, relaxed": 0.66}, "least": {"r²SCAN": 2.45, "HSE06": 2.64, "DD-PBE0": 3.52, "HISS": 3.3, "HSE06, relaxed": 2.68}, "most": {"r²SCAN": 4.56, "HSE06": 5.03, "DD-PBE0": 6.04, "HISS": 6.31, "HSE06, relaxed": 5.05}, "HSE06's_mean_by_the_metals": {"Ga2Zn": "4.23 at 3 sites", "GaZn2": "3.36 at 4 sites", "GaZn3": "3.87 at 10 sites", "Zn4": "4.66 at 3 sites"}}, "the formation energy at charge 0, in eV": {"sites": 32, "mean": {"r²SCAN": 3.81, "HSE06": 3.66, "DD-PBE0": 3.74, "HISS": 4.09, "HSE06, relaxed": 3.65}, "standard_deviation": {"r²SCAN": 0.27, "HSE06": 0.27, "DD-PBE0": 0.28, "HISS": 0.32, "HSE06, relaxed": 0.27}, "least": {"r²SCAN": 3.19, "HSE06": 3.08, "DD-PBE0": 3.13, "HISS": 3.41, "HSE06, relaxed": 3.1}, "most": {"r²SCAN": 4.32, "HSE06": 4.14, "DD-PBE0": 4.23, "HISS": 4.64, "HSE06, relaxed": 4.13}, "HSE06's_mean_by_the_metals": {"Ga2Zn": "3.51 at 4 sites", "GaZn2": "3.32 at 3 sites", "GaZn3": "3.76 at 12 sites", "InGaZn2": "3.62 at 3 sites", "Zn4": "3.69 at 3 sites"}, "note": "At 3 of those 32 sites it rests on a form that is shallow in r²SCAN, with a filled level over the conduction edge or within 0.3 eV of it, and half or more of such forms ionised in a larger cell."}, "the trapped electrons' Kohn–Sham level, where it's the highest filled one, at charge 0, from the conduction edge, in eV": {"sites": 31, "mean": {"r²SCAN": -0.99, "HSE06": -1.7, "DD-PBE0": -2.65, "HISS": -2.26, "HSE06, relaxed": -1.71}, "standard_deviation": {"r²SCAN": 0.33, "HSE06": 0.43, "DD-PBE0": 0.47, "HISS": 0.53, "HSE06, relaxed": 0.37}, "least": {"r²SCAN": -1.45, "HSE06": -2.3, "DD-PBE0": -3.3, "HISS": -2.99, "HSE06, relaxed": -2.27}, "most": {"r²SCAN": 0.04, "HSE06": -0.31, "DD-PBE0": -1.11, "HISS": -0.53, "HSE06, relaxed": -0.56}, "HSE06's_mean_by_the_metals": {"Ga2Zn": "-2.13 at 3 sites", "GaZn2": "-1.75 at 3 sites", "GaZn3": "-1.59 at 12 sites", "InGaZn2": "-1.86 at 3 sites", "Zn4": "-1.78 at 3 sites"}, "note": "It leaves out any site whose level is buried in the valence band in one of these methods, and so may be too shallow. At 3 of those 31 sites it rests on a form that is shallow in r²SCAN, with a filled level over the conduction edge or within 0.3 eV of it, and half or more of such forms ionised in a larger cell."}, "the barrier of the lowest hop found at charge +2 (the vacancy moves), in eV": {"sites": 27, "mean": {"r²SCAN": 0.67, "HSE06": 0.71, "DD-PBE0": 0.73, "HISS": 0.79, "HSE06, relaxed": 0.71}, "standard_deviation": {"r²SCAN": 0.24, "HSE06": 0.25, "DD-PBE0": 0.26, "HISS": 0.31, "HSE06, relaxed": 0.25}, "least": {"r²SCAN": 0.29, "HSE06": 0.35, "DD-PBE0": 0.34, "HISS": 0.29, "HSE06, relaxed": 0.35}, "most": {"r²SCAN": 1.11, "HSE06": 1.19, "DD-PBE0": 1.25, "HISS": 1.42, "HSE06, relaxed": 1.19}, "HSE06's_mean_by_the_metals": {"GaZn2": "0.72 at 4 sites", "GaZn3": "0.69 at 9 sites", "Zn4": "0.54 at 3 sites"}}, "log10 of the rate per second of the lowest hop found at charge +2 (the vacancy moves), at 100 °C": {"sites": 27, "mean": {"r²SCAN": 4.2, "HSE06": 3.6, "DD-PBE0": 3.3, "HISS": 2.5, "HSE06, relaxed": 3.6}, "standard_deviation": {"r²SCAN": 3.4, "HSE06": 3.5, "DD-PBE0": 3.6, "HISS": 4.0, "HSE06, relaxed": 3.5}}, "log10 of the rate per second of the lowest hop found at charge +2 (the vacancy moves), at 250 °C": {"sites": 27, "mean": {"r²SCAN": 6.7, "HSE06": 6.3, "DD-PBE0": 6.1, "HISS": 5.5, "HSE06, relaxed": 6.3}, "standard_deviation": {"r²SCAN": 2.5, "HSE06": 2.5, "DD-PBE0": 2.6, "HISS": 2.9, "HSE06, relaxed": 2.5}}, "log10 of the rate per second of the lowest hop found at charge +2 (the vacancy moves), at 400 °C": {"sites": 27, "mean": {"r²SCAN": 8.1, "HSE06": 7.8, "DD-PBE0": 7.7, "HISS": 7.2, "HSE06, relaxed": 7.8}, "standard_deviation": {"r²SCAN": 2.0, "HSE06": 2.0, "DD-PBE0": 2.0, "HISS": 2.2, "HSE06, relaxed": 2.0}}, "the barrier of the lowest hop found at charge 0 (the vacancy moves), in eV": {"sites": 26, "mean": {"DD-PBE0": 1.86}, "standard_deviation": {"DD-PBE0": 0.78}, "least": {"DD-PBE0": 0.28}, "most": {"DD-PBE0": 3.88}, "note": "In r²SCAN the defect would probably ionise first at 23 of them, and the hop is shallow at 20 of them, where a larger cell would probably lower its barrier."}, "log10 of the rate per second of the lowest hop found at charge 0 (the vacancy moves), at 100 °C": {"sites": 26, "mean": {"DD-PBE0": -10.8}, "standard_deviation": {"DD-PBE0": 9.7}}, "log10 of the rate per second of the lowest hop found at charge 0 (the vacancy moves), at 250 °C": {"sites": 26, "mean": {"DD-PBE0": -3.7}, "standard_deviation": {"DD-PBE0": 6.8}}, "log10 of the rate per second of the lowest hop found at charge 0 (the vacancy moves), at 400 °C": {"sites": 26, "mean": {"DD-PBE0": 0.3}, "standard_deviation": {"DD-PBE0": 5.2}}}